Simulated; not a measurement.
{"formula": "MnPd7Te2", "space_group": "I4/mmm", "property": "orbital make-up of the electronic states", "method": {"name": "r²SCAN, with Löwdin's projections of the states", "program": "our DFT code", "known_error": "In our tests on 61 crystals, our DFT code and VASP agreed within 0.05 eV on a centre and 1 point on a share nine times in ten, but another choice of orbitals often changes a share by 10 to 60% of itself, and typically moves a centre by 0.1 eV, or by 0.3 for an early metal's d and 0.7 for a metal's p."}, "notes": ["Our DFT code projects the states on free atoms' orbitals, made orthogonal by Löwdin's method, and our own script averages over energy, so counts and shares are approximate.", "A shell's centre is the mean energy of the middle 80% of its filled states, over all its element's atoms, and its marks are the means around their 10% and 90% points. Its count includes its share of the bonds, so a formally empty shell has one too.", "Energies are from the Fermi level, and states are counted down to −12 eV, or −17 for Te 5s and Te 5p. A shell may have gaps between its marks, so its centre is a mean and needn't be a level. Weight in a distant band can pull a mark far out, and the centre too.", "Densities of states are of both spins, and are converged to about 5%, except beside narrow peaks and in dips. Those at the Fermi level are averaged over about 0.1 eV, so beside a steep edge they take in its tail.", "The rest of the states lies in shells that aren't named, such as most elements' outer s, or in no orbital, as between the atoms. Most metals' empty p shells aren't projected on, so their neighbours' counts and shares take in part of that weight.", "These states are calculated without spin–orbit coupling, which would split Te 5p.", "The remaining notes are on the crystal's structure and ground state.", "r²SCAN can give a metal moments that are too large, or that the real one lacks, and can choose the wrong order."], "caution": "The crystal's structure or ground state is in some doubt; see the notes after the results.", "values": {"filled_shells": {"Mn 3d": {"electrons_per_atom": 5.4, "centre_eV": -2.95, "lower_mark_eV": -4.5, "upper_mark_eV": -1.2}, "Pd 4d": {"electrons_per_atom": 9.3, "centre_eV": -2.95, "lower_mark_eV": -4.9, "upper_mark_eV": -1.3}, "Te 5s": {"electrons_per_atom": 1.7, "centre_eV": -12.7, "lower_mark_eV": -13.3, "upper_mark_eV": -6.1}, "Te 5p": {"electrons_per_atom": 4.0, "centre_eV": -4.8, "lower_mark_eV": -6.5, "upper_mark_eV": -0.9}}, "states_at_the_fermi_level_per_eV_per_atom": 0.53, "mean_states_per_eV_per_atom_in_ranges_from_the_fermi_level": {"−1.5 to 0 eV": 0.8, "−0.3 to 0 eV": 0.43, "0 to 0.3 eV": 0.52, "0 to 1.5 eV": 0.4}, "shares_at_the_fermi_level_percent": {"Pd 4d": 55, "Te 5p": 28, "Mn 3d": 3, "Te 5s": 1, "the rest": 14}, "states_at_the_fermi_level_per_eV_per_atom_of_its_element": {"Mn 3d": 0.15, "Pd 4d": 0.42, "Te 5s": 0.028, "Te 5p": 0.74}}, "structure": {"cell": {"a": 3.998, "c": 22.26}, "sites": [["Mn", "2a", 0, 0, 0], ["Pd", "2b", 0, 0, 0.5], ["Pd", "4d", 0, 0.5, 0.25], ["Pd", "8g", 0, 0.5, 0.0857], ["Te", "4e", 0, 0, 0.3345]], "relaxed_in": "r²SCAN", "starting_structure": "a calculated one from the Alexandria database"}, "ground_state": {"method": "r²SCAN", "program": "our DFT code", "energy_above_hull_meV_per_atom": 43, "magnetic_order": "ferromagnetic", "kind_of_order_is_decided_in_this_method": false}, "notes_on_the_results": {"notes": ["Within 1.5 eV of the Fermi level the density of states, per eV and atom and averaged over about 0.1 eV, is highest (1.40) at the lower end of that range. Within 1.5 eV of the Fermi level it is lowest (0.32) at +0.55 eV.", "The remaining notes are on the crystal's structure and ground state.", "The magnetic order is undecided, since the lowest states are too close to rank with confidence.", "A non-collinear magnetic order, of which none was calculated, is likely to be lower."]}, "run_times": {"this_property": ["Our DFT code, r²SCAN single point with density of states (10 atoms, 9×9×9 k-mesh, 17×17×17 k-mesh for the density of states, spin-polarised): 83 s on 16 vCPUs (AMD EPYC)."]}}